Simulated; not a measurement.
{"formula": "Ti6GaSb", "space_group": "Pm-3", "property": "Bader charges", "method": {"name": "r²SCAN, with Bader's analysis of the density", "program": "our DFT code", "known_error": "In our tests on over 100 crystals, our DFT code's and VASP's mean charges of an element differed by 0.01 e in the median, and by about 0.3 e at most, in perchlorates, where our DFT code's match a calculation with all the electrons."}, "notes": ["A Bader charge is not an oxidation state: in a salt it's usually smaller, and in an alloy it also counts how the atoms share the space.", "Our own script averages the atoms' charges, and gives any maximum of the density on a bond between two like atoms of a non-metal or metalloid to those atoms.", "Electrons between the atoms, as in an electride, count as an atom's unless the density has a maximum there.", "The values leave out spin–orbit coupling.", "The remaining notes are on the crystal's structure and ground state.", "r²SCAN can give a metal moments that are too large, or that the real one lacks, and can choose the wrong order."], "caution": "The crystal's structure or ground state is in some doubt; see the notes after the results.", "values": {"mean_charges_e": {"Ti": 0.59, "Ga": -1.71, "Sb": -1.82}, "mean_basin_volumes_Å3": {"Ti": 14.1, "Ga": 23.7, "Sb": 28.0}}, "structure": {"cell": {"a": 5.147}, "sites": [["Ti", "6f", 0.2444, 0, 0.5], ["Ga", "1a", 0, 0, 0], ["Sb", "1b", 0.5, 0.5, 0.5]], "relaxed_in": "r²SCAN", "starting_structure": "a calculated one from the Open Quantum Materials Database"}, "ground_state": {"method": "r²SCAN", "program": "our DFT code", "energy_above_hull_meV_per_atom": 18, "magnetic_order": "antiferromagnetic"}, "notes_on_the_results": {"notes": ["The remaining notes are on the crystal's structure and ground state.", "In its magnetic order, a distortion strains the crystal by up to 0.4%, which is averaged out in the structure that is given."]}, "run_times": {"this_property": ["Our DFT code, r²SCAN single point with Bader charges (16 atoms, 432 k-points, spin-polarised): 57 s on 16 vCPUs (AMD EPYC)."]}}